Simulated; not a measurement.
{"formula": "FeTh2Se5", "space_group": "C2/c", "property": "infrared spectrum", "method": {"name": "r²SCAN, from the harmonic vibrations at Γ and the Born charges, with those charges from Berry phases, and with the electronic permittivity in HSE06", "program": "dft", "known_error": "In our tests of r²SCAN on 200 measured infrared and Raman lines of 41 crystals, half of the frequencies were within 1.6% and nine in ten within 7%, soft ones worst, but no intensity was compared with a measurement; none of those tests was on a magnet."}, "notes": ["In our tests HSE06's electronic permittivity was 5% below the measured one in MnO, and 7 to 25% below PBEsol+U's in four oxides.", "By symmetry, the optical modes are 10Ag + 11Bg, seen in Raman spectra alone; and 12Au + 12Bu, seen in infrared spectra alone.", "Only a few kinds of bond are examined in naming a mode's motion, so it may also stretch others.", "The lines are at their harmonic, transverse frequencies. Stability away from Γ wasn't calculated. Intensities are areas, averaged over directions and for a mole of the formula as it's written. A relative one has the largest as 100, and is null where symmetry forbids the line. Brackets give the direction of the field that is absorbed. Only the main shares of the kinetic energy are given.", "The values leave out spin–orbit coupling.", "The remaining notes are on the crystal's structure and ground state.", "r²SCAN can choose the wrong magnetic order, or give one to a crystal that really has none."], "caution": "The crystal's structure or ground state is in some doubt; see the notes after the results.", "structure": {"cell": {"a": 15.696, "b": 6.742, "c": 7.523, "beta": 97.34}, "sites": [["Fe", "4c", 0.25, 0.25, 0], ["Th", "8f", 0.1067, 0.219, 0.5821], ["Se", "4e", 0, 0.0785, 0.25], ["Se", "8f", 0.0908, 0.3773, 0.9327], ["Se", "8f", 0.2206, 0.0771, 0.312]], "relaxed_in": "r²SCAN", "starting_structure": "a calculated one from the Materials Project"}, "values": {"infrared_active_lines": 24, "strongest_line_cm-1": 137, "its_intensity_km_per_mol": 493, "total_intensity_km_per_mol": 2743, "highest_polar_longitudinal_frequency_cm-1": 228, "lines": [{"frequency_cm-1": 51, "symmetry": "Bg", "relative_intensity": null, "raman_active": true, "kinetic_energy": "Th 87%"}, {"frequency_cm-1": 64, "symmetry": "Bg", "relative_intensity": null, "raman_active": true, "kinetic_energy": "Th 73%, Se 27%"}, {"frequency_cm-1": 65, "symmetry": "Bu (⊥ b)", "relative_intensity": 11, "raman_active": false, "kinetic_energy": "Th 54%, Se 35%"}, {"frequency_cm-1": 66, "symmetry": "Au (∥ b)", "relative_intensity": 7, "raman_active": false, "kinetic_energy": "Th 66%, Se 25%"}, {"frequency_cm-1": 67, "symmetry": "Ag", "relative_intensity": null, "raman_active": true, "kinetic_energy": "Th 85%"}, {"frequency_cm-1": 71, "symmetry": "Au (∥ b)", "relative_intensity": 4, "raman_active": false, "kinetic_energy": "Se 40%, Fe 38%, Th 22%"}, {"frequency_cm-1": 79, "symmetry": "Ag", "relative_intensity": null, "raman_active": true, "kinetic_energy": "Th 62%, Se 38%"}, {"frequency_cm-1": 81, "symmetry": "Bg", "relative_intensity": null, "raman_active": true, "kinetic_energy": "Th 57%, Se 43%"}, {"frequency_cm-1": 83, "symmetry": "Bu (⊥ b)", "relative_intensity": 2, "raman_active": false, "kinetic_energy": "Fe 47%, Se 37%, Th 16%"}, {"frequency_cm-1": 85, "symmetry": "Bu (⊥ b)", "relative_intensity": 25, "raman_active": false, "kinetic_energy": "Th 44%, Se 36%, Fe 20%"}, {"frequency_cm-1": 87, "symmetry": "Au (∥ b)", "relative_intensity": 0, "raman_active": false, "kinetic_energy": "Th 53%, Se 35%"}, {"frequency_cm-1": 92, "symmetry": "Au (∥ b)", "relative_intensity": 1, "raman_active": false, "kinetic_energy": "Fe 47%, Se 45%"}, {"frequency_cm-1": 99, "symmetry": "Bg", "relative_intensity": null, "raman_active": true, "kinetic_energy": "Se 70%, Th 30%"}, {"frequency_cm-1": 101, "symmetry": "Ag", "relative_intensity": null, "raman_active": true, "kinetic_energy": "Se 71%, Th 29%"}, {"frequency_cm-1": 110, "symmetry": "Au (∥ b)", "relative_intensity": 52, "raman_active": false, "kinetic_energy": "Fe 52%, Se 35%", "motion": "stretches Fe–Se"}, {"frequency_cm-1": 111, "symmetry": "Ag", "relative_intensity": null, "raman_active": true, "kinetic_energy": "Se 59%, Th 41%"}, {"frequency_cm-1": 112, "symmetry": "Bu (⊥ b)", "relative_intensity": 20, "raman_active": false, "kinetic_energy": "Se 72%, Th 22%"}, {"frequency_cm-1": 113, "symmetry": "Ag", "relative_intensity": null, "raman_active": true, "kinetic_energy": "Se 63%, Th 37%"}, {"frequency_cm-1": 117, "symmetry": "Bg", "relative_intensity": null, "raman_active": true, "kinetic_energy": "Se 78%, Th 22%"}, {"frequency_cm-1": 125, "symmetry": "Bu (⊥ b)", "relative_intensity": 32, "raman_active": false, "kinetic_energy": "Fe 69%, Se 23%", "motion": "stretches Fe–Se"}, {"frequency_cm-1": 129, "symmetry": "Au (∥ b)", "relative_intensity": 1, "raman_active": false, "kinetic_energy": "Se 51%, Th 37%", "motion": "stretches Fe–Se"}, {"frequency_cm-1": 131, "symmetry": "Bg", "relative_intensity": null, "raman_active": true, "kinetic_energy": "Se 95%"}, {"frequency_cm-1": 132, "symmetry": "Ag", "relative_intensity": null, "raman_active": true, "kinetic_energy": "Se 92%"}, {"frequency_cm-1": 134, "symmetry": "Bu (⊥ b)", "relative_intensity": 35, "raman_active": false, "kinetic_energy": "Se 76%"}, {"frequency_cm-1": 137, "symmetry": "Bu (⊥ b)", "relative_intensity": 100, "raman_active": false, "kinetic_energy": "Fe 58%, Se 36%", "motion": "stretches Fe–Se"}, {"frequency_cm-1": 141, "symmetry": "Au (∥ b)", "relative_intensity": 11, "raman_active": false, "kinetic_energy": "Se 91%"}, {"frequency_cm-1": 141, "symmetry": "Ag", "relative_intensity": null, "raman_active": true, "kinetic_energy": "Se 82%, Th 18%"}, {"frequency_cm-1": 146, "symmetry": "Ag", "relative_intensity": null, "raman_active": true, "kinetic_energy": "Se 95%"}, {"frequency_cm-1": 148, "symmetry": "Au (∥ b)", "relative_intensity": 35, "raman_active": false, "kinetic_energy": "Se 79%"}, {"frequency_cm-1": 152, "symmetry": "Bu (⊥ b)", "relative_intensity": 36, "raman_active": false, "kinetic_energy": "Se 78%"}, {"frequency_cm-1": 157, "symmetry": "Bu (⊥ b)", "relative_intensity": 62, "raman_active": false, "kinetic_energy": "Se 74%, Th 17%"}, {"frequency_cm-1": 159, "symmetry": "Au (∥ b)", "relative_intensity": 2, "raman_active": false, "kinetic_energy": "Fe 41%, Se 40%, Th 19%", "motion": "stretches Fe–Se"}, {"frequency_cm-1": 162, "symmetry": "Bg", "relative_intensity": null, "raman_active": true, "kinetic_energy": "Se 91%"}, {"frequency_cm-1": 163, "symmetry": "Au (∥ b)", "relative_intensity": 7, "raman_active": false, "kinetic_energy": "Se 67%, Fe 23%", "motion": "stretches Fe–Se"}, {"frequency_cm-1": 166, "symmetry": "Bg", "relative_intensity": null, "raman_active": true, "kinetic_energy": "Se 99%", "motion": "stretches Fe–Se"}, {"frequency_cm-1": 168, "symmetry": "Ag", "relative_intensity": null, "raman_active": true, "kinetic_energy": "Se 93%"}, {"frequency_cm-1": 168, "symmetry": "Bu (⊥ b)", "relative_intensity": 22, "raman_active": false, "kinetic_energy": "Se 59%, Fe 40%", "motion": "stretches Fe–Se"}, {"frequency_cm-1": 170, "symmetry": "Bg", "relative_intensity": null, "raman_active": true, "kinetic_energy": "Se 93%"}, {"frequency_cm-1": 173, "symmetry": "Au (∥ b)", "relative_intensity": 16, "raman_active": false, "kinetic_energy": "Se 53%, Fe 44%", "motion": "stretches Fe–Se"}, {"frequency_cm-1": 179, "symmetry": "Bu (⊥ b)", "relative_intensity": 39, "raman_active": false, "kinetic_energy": "Se 88%"}, {"frequency_cm-1": 184, "symmetry": "Bg", "relative_intensity": null, "raman_active": true, "kinetic_energy": "Se 97%"}, {"frequency_cm-1": 188, "symmetry": "Ag", "relative_intensity": null, "raman_active": true, "kinetic_energy": "Se 92%"}, {"frequency_cm-1": 195, "symmetry": "Bu (⊥ b)", "relative_intensity": 0, "raman_active": false, "kinetic_energy": "Se 98%"}, {"frequency_cm-1": 198, "symmetry": "Au (∥ b)", "relative_intensity": 34, "raman_active": false, "kinetic_energy": "Se 95%"}, {"frequency_cm-1": 207, "symmetry": "Bg", "relative_intensity": null, "raman_active": true, "kinetic_energy": "Se 93%"}]}, "ground_state": {"method": "r²SCAN", "program": "dft", "energy_above_hull_meV_per_atom": 28, "magnetic_order": "antiferromagnetic"}, "notes_on_the_results": {"notes": ["The Born charges, as means over directions and each element's atoms, are 2.25 for Fe, 5.93 for Th and −2.82 for Se. A line's dipole needn't follow from the mean Born charges, since their principal values run from 1.81 to 2.74 for Fe and from −4.02 to −1.76 for Se.", "The remaining notes are on the crystal's structure and ground state.", "Without a U, the gap in r²SCAN of a compound with moments on an open d shell can be several times too narrow."]}, "run_times": {"this_property": ["r²SCAN finite-difference Γ-point phonons with their ground state (16 atoms, 60 k-points, spin-polarised): 54 min on 16 vCPUs (Intel Xeon).", "r²SCAN single point with Berry-phase polarisation, 25 runs (16 atoms, 180 k-points, spin-polarised): 71 s to 5.5 min each on 16 vCPUs, summing to 70 min.", "HSE06 single point (16 atoms, 30 k-points, spin-polarised): 84 s on 16 vCPUs (AMD EPYC).", "HSE06 DFPT permittivity and Born charges with their ground state (16 atoms, 30 k-points, further k-points of its own for the field's response, spin-polarised): 41 min on 32 vCPUs (Intel Xeon).", "Together these used 55 vCPU-hours."]}}